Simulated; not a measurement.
{"formula": "K2SrHgCl6", "space_group": "R3", "property": "refractive index and optical absorption", "method": {"name": "r²SCAN+rVV10 by independent particles, moved to HSE06's gap, without excitons, local fields, phonons or spin–orbit coupling", "program": "dft", "known_error": "In our tests on 54 crystals with direct gaps over 1.2 eV, it missed the refractive index measured below the gap by 3% on average, while Abbe numbers were about a quarter too high, and absorption near the edge was often only half the measured."}, "notes": ["If p, d or f levels of Hg form a band edge, spin–orbit coupling mixes them, which can brighten a weak or forbidden transition, though not one that parity forbids.", "The onsets rest on HSE06's gap, which is too narrow in such halides, and leave out excitons, which lower a real edge and so take back part of that error. In our tests on five, that gap lay from 1.5 eV under the measured edge of absorption to 0.3 above it.", "The remaining notes are on the crystal's structure and ground state.", "The gap of a halide in r²SCAN+rVV10 is typically 25 to 35% too narrow, by our tests."], "structure": {"cell": {"a": 7.513, "c": 18.407}, "sites": [["K", "3a", 0, 0, 0], ["K", "3a", 0, 0, 0.4978], ["Sr", "3a", 0, 0, 0.7224], ["Hg", "3a", 0, 0, 0.2218], ["Cl", "9b", 0.0684, 0.3336, 0.2936], ["Cl", "9b", 0.0791, 0.7188, 0.7978]], "relaxed_in": "r²SCAN+rVV10", "starting_structure": "a calculated one from the Alexandria database"}, "values": {"refractive_index_at_long_wavelengths": 1.7, "electronic_permittivity": 2.87, "refractive_index_at_589_nm": 1.73, "refractive_index_at_589_nm_by_polarisation": {"across c": 1.73, "along c": 1.72}, "birefringence_at_long_wavelengths": 0.015, "birefringence_at_589_nm": 0.016, "abbe_number": 31, "onset_of_direct_absorption_at_1_per_μm_eV": 4.53, "onset_above_band_gap_eV": 0.26, "onset_of_direct_absorption_at_10_per_μm_eV": 5.03, "direct_absorption_at_589_nm_per_μm": 0, "efficiency_of_an_ideal_solar_cell_0.5_μm_thick_by_direct_absorption_percent": 0.0}, "ground_state": {"method": "r²SCAN+rVV10", "program": "dft", "energy_above_hull_meV_per_atom": 64, "magnetic_order": "none"}, "notes_on_the_results": {"notes": ["Every transition is moved up by 0.86 eV, which makes the least direct gap 4.50 eV, as in HSE06. The band gap in HSE06 is 4.27 eV, and without phonons nothing is absorbed between the two.", "The transition across r²SCAN+rVV10's least direct gap, at Γ, is weak: its Kane energy 2|p|²/m is 0.06 eV, as a mean over polarisations (0.09 across c and 0.00 along c). That is summed over the 2 transitions within about 0.03 eV of the lowest. The first transition at that point whose mean Kane energy is 1 eV or more lies 0.24 eV higher.", "The polarisations' onsets lie close together: their spread, from where one reaches 1 per μm to where all do, is 0.03 eV.", "Up to 11 eV, the mean ε₂, smoothed by 0.1 eV, has peaks of 2.0 at 5.3 eV, 3.6 at 6.6 eV, 4.2 at 9.0 eV and 3.1 at 10.3 eV."]}, "run_times": {"this_property": ["HSE06 single point with band energies (10 atoms, 16 k-points, bands at 2 k-points): 24 s on 16 vCPUs (Intel Xeon).", "r²SCAN+rVV10 single point with independent-particle optics (10 atoms, 4×4×4 k-mesh, 103 bands, k·p interpolation between the k-points): 42 s on 4 vCPUs (Intel Xeon).", "r²SCAN+rVV10 single point with independent-particle optics (10 atoms, 4×4×4 k-mesh, 1 k-point for the optics, 31 empty bands): 40 s on 4 vCPUs (Intel Xeon).", "Together these used 12 vCPU-minutes."]}}